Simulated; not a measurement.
{"material": "amorphous SiO₂/largely crystalline HfO₂ with an oxide layer of 50% La and 50% Nb, at 10.9×10¹⁴ cations/cm²", "family": "thinner and thicker dipole layers between amorphous silica and largely crystalline hafnia", "design": {"dopant": "La", "codopant": "Nb", "share": 50, "cations": 12}, "added_cations_1e14_per_cm2": {"La": 5.44, "Nb": 5.44}, "method": "Learned potentials made this structure. NEP89 quenched the two films, and PET-MAD relaxed them, and then, with every mass set to 25 u, melted the middle of the stack at 5000 K, held it at 3200 K for 4.5 ps, cooled it to 1400 K in 9 ps and then to 100 K, and relaxed it. r²SCAN at 500 eV (PAW, Γ point, dipole correction) then relaxed it for up to 12 steps, towards 0.12 eV/Å. Atoms tagged 0 stayed where the potentials put them, and those tagged 2 moved as one body. The undoped stacks' and crystalline oxides' values were calculated beforehand in the DFT code, with the same PAW files. A threshold shift is the vacuum step of a blank, which is the same stack with a layer of HfO₂, less this stack's. The blank's layer has as many cations as this one. What HSE06 adds to the blank is taken from a blank with eight. No cell was tested for whether bonds still join the silica to the hafnia.", "check_against_measurements": "At this dose the method failed its check. With La, Al and Y, mean shifts from the blank were 0.37 V off, where predicting no shift gives 0.29, though the three came out in the measured order. From the stack with no layer, which wasn't the check's zero, they were 0.20 V off. The measured values were interpolated or scaled from other doses, and the other elements and quantities are unchecked at this one. Measured with La alone, in other stacks: −55 mV for each 10¹⁴/cm² (Suarez-Segovia et al., IEEE Electron Device Letters), and −0.35 V from a cap of unknown dose (Sato et al., VLSI Symposium 2008). No measured shift was compared for Nb.", "limits": "There is no silicon channel, gate metal or fixed charge, and the layer was put at the interface by hand. The potentials have no explicit long-range electrostatics. PET-MAD's energies favour large dipoles more than r²SCAN's do, so it probably exaggerates differences between layers. The slab's free faces can set its gap. The melt's height is fixed by an assumed volume for each oxide, which the added thickness mostly repeats.", "note": "This is one small glass. Its step scatters from glass to glass by 0.6 to 1.2 V, depending on the layer, so only the mean of many is a prediction. A state's shares are as the DFT code divides it among the atoms, and another division would give other shares.", "zero_of_the_shifts": "The blank only adds HfO₂ to HfO₂, which should shift nothing, yet its vacuum step lies 0.41 ± 0.05 V from that of the stack with no layer, for an unknown cause. So the zero of these shifts is unsure by about that much, and those from the blank were mostly more negative than the measured ones.", "threshold_shift_of_all_cells_V": {"mean": -0.447, "standard_error": 0.075, "cells": 128, "mean_from_the_stack_with_no_layer": -0.037}, "r2SCAN": {"vacuum_step_hafnia_less_silica_eV": -1.436, "slab_gap_eV": 3.498, "highest_filled_state_shares": {"O": 0.96, "Si": 0.0, "Hf": 0.01, "Nb": 0.02, "La": 0.01}, "lowest_empty_state_shares": {"O": 0.32, "Si": 0.0, "Hf": 0.04, "Nb": 0.62, "La": 0.02}, "threshold_shift_V": -0.357, "largest_force_left_eV_per_angstrom": 0.909, "dopants": {"La": {"effective_coordination_number": 5.87, "oxygen_bond_angstrom": 2.453, "share_of_its_oxygens_on_Si": 0.17, "share_of_its_oxygens_on_Hf": 0.48}, "Nb": {"effective_coordination_number": 4.72, "oxygen_bond_angstrom": 1.931, "share_of_its_oxygens_on_Si": 0.19, "share_of_its_oxygens_on_Hf": 0.55}}, "Si_O_Si_bridges": 44, "oxygens_on_one_Si": 8, "O_O_bonds": 0}, "structure_from_the_learned_potentials": {"cell_angstrom": [10.5, 10.5, 31.0], "elements": "O O O O O O Si Si Si O O O Si O Si Si Si Si O O O O O Si O O O Si O O Si O O O Si O O O Si O O Si O O O O O Si Si O Si O O O O O Si O O Si O Si O Si Si Si O O Si O O O O Hf Hf O Hf Hf O O Hf O O O Hf O O O O O O O Hf O Hf O O O O O Hf Hf O O O Hf Hf Hf O Hf O Hf O O O Hf O Hf O O O O O Hf O O O O O Hf O O Hf O Hf O O O Hf O O Hf Hf O Nb O O Nb O O La O O O O O Nb O Nb O O La O O La Nb Nb La O O O O La O O La O O O O", "tags": "110011000000110100011000011101011011011011000001000010111000010101010111122221121222212121222121212221222112111121121212212111122212111111112212111111111111111111111111111111111111", "positions_angstrom": [[10.395, 9.849, 12.371], [2.988, 5.636, 10.679], [2.245, 6.961, 5.923], [9.739, 0.756, 5.136], [0.09, 1.421, 10.696], [6.21, 10.2, 10.595], [4.377, 3.445, 6.704], [8.325, 4.834, 6.485], [2.793, 5.748, 6.852], [3.972, 4.904, 6.072], [1.731, 2.239, 8.775], [9.006, 8.667, 5.464], [3.851, 5.277, 14.691], [7.604, 10.384, 12.976], [6.05, 4.673, 8.713], [7.439, 0.354, 11.431], [5.438, 9.182, 6.541], [8.047, 7.608, 6.261], [8.058, 1.578, 6.907], [2.456, 2.198, 11.304], [3.932, 8.0, 10.433], [2.16, 9.079, 7.674], [0.265, 2.458, 6.713], [9.608, 6.411, 8.496], [4.755, 3.789, 8.265], [6.995, 3.987, 9.831], [2.287, 7.524, 12.422], [10.226, 10.359, 10.852], [3.973, 8.956, 5.866], [8.92, 4.083, 11.668], [6.451, 1.424, 6.785], [7.341, 1.973, 11.415], [0.632, 5.589, 12.21], [10.213, 9.863, 7.344], [10.136, 4.917, 11.066], [0.652, 3.946, 10.294], [1.187, 9.284, 5.266], [5.45, 5.996, 9.46], [3.458, 0.929, 11.414], [9.506, 5.06, 7.598], [9.552, 6.053, 10.067], [2.261, 5.939, 12.099], [5.422, 9.258, 8.184], [1.712, 4.614, 7.323], [3.032, 2.526, 6.591], [6.487, 8.022, 6.134], [5.645, 2.652, 6.073], [3.935, 6.556, 9.674], [9.346, 2.083, 6.047], [3.34, 6.514, 8.164], [2.411, 8.58, 6.138], [6.914, 4.845, 7.332], [1.99, 5.214, 18.412], [8.411, 7.38, 7.87], [0.575, 9.467, 9.807], [8.661, 10.297, 10.514], [1.235, 2.452, 10.276], [0.404, 7.352, 8.267], [8.251, 6.157, 5.548], [1.647, 2.975, 7.346], [6.047, 0.08, 5.981], [3.483, 8.553, 11.937], [5.942, 1.275, 8.318], [7.382, 3.587, 11.361], [10.173, 9.781, 5.723], [5.395, 0.046, 9.238], [8.738, 3.546, 5.563], [4.053, 0.68, 9.922], [0.667, 8.96, 8.288], [6.489, 4.293, 12.494], [4.653, 8.596, 13.004], [3.04, 6.052, 15.816], [0.126, 6.737, 19.908], [2.054, 4.377, 24.331], [9.051, 4.37, 24.337], [0.302, 0.235, 24.04], [0.308, 6.96, 25.432], [7.259, 8.02, 21.699], [7.218, 3.994, 20.192], [7.305, 5.486, 24.052], [9.107, 0.097, 20.431], [7.305, 0.236, 24.046], [5.557, 5.816, 25.864], [0.287, 2.957, 23.848], [3.804, 1.707, 25.432], [7.228, 6.459, 20.203], [2.052, 0.567, 25.849], [5.537, 4.127, 22.108], [5.551, 3.005, 25.817], [1.996, 6.844, 21.877], [2.062, 8.26, 25.796], [3.821, 8.209, 23.844], [0.299, 1.708, 25.431], [9.008, 4.071, 22.121], [3.812, 6.962, 25.432], [8.406, 5.237, 14.387], [9.058, 8.257, 25.809], [6.806, 4.361, 16.392], [2.058, 5.82, 25.855], [2.046, 3.007, 25.798], [5.558, 9.622, 24.328], [0.248, 7.917, 21.8], [9.054, 0.562, 25.857], [3.807, 0.236, 24.038], [5.562, 8.258, 25.807], [7.326, 2.591, 21.698], [3.848, 8.054, 21.702], [5.557, 4.371, 24.34], [9.043, 4.548, 18.452], [3.813, 2.643, 21.725], [0.34, 4.159, 20.304], [2.06, 0.123, 20.603], [5.549, 0.562, 25.855], [9.097, 9.359, 22.166], [2.045, 4.083, 22.203], [7.302, 1.708, 25.439], [7.519, 9.266, 20.146], [9.053, 9.621, 24.33], [5.55, 9.275, 22.131], [9.06, 5.815, 25.861], [3.812, 2.958, 23.851], [1.724, 8.856, 17.796], [3.809, 5.484, 24.047], [0.31, 2.668, 21.742], [2.086, 1.542, 22.066], [5.228, 8.413, 16.83], [5.548, 1.589, 21.606], [9.045, 3.005, 25.815], [7.3, 2.955, 23.854], [2.056, 9.626, 24.324], [9.049, 6.799, 21.93], [0.304, 5.483, 24.046], [2.066, 5.337, 20.548], [2.092, 9.359, 22.227], [7.676, 1.204, 15.415], [9.076, 1.52, 21.994], [2.99, 1.411, 15.569], [3.432, 1.466, 19.862], [8.986, 5.315, 20.484], [0.283, 9.137, 15.138], [0.302, 8.208, 23.846], [7.31, 6.962, 25.439], [7.187, 3.413, 18.071], [7.311, 8.206, 23.849], [4.499, 1.78, 14.585], [3.708, 4.051, 20.279], [5.396, 5.013, 18.608], [0.347, 4.404, 17.739], [0.268, 4.534, 15.96], [2.991, 5.148, 13.308], [0.569, 0.65, 16.472], [7.668, 1.455, 19.926], [8.265, 2.024, 17.08], [0.411, 9.236, 20.275], [7.978, 9.75, 15.511], [4.352, 1.37, 12.738], [5.558, 5.372, 20.486], [9.598, 1.08, 14.755], [9.371, 9.594, 13.986], [6.558, 2.592, 14.43], [4.262, 3.728, 15.128], [3.723, 7.274, 17.732], [9.636, 9.812, 18.169], [2.774, 10.018, 11.804], [10.393, 6.535, 14.828], [0.119, 8.246, 18.396], [6.764, 4.561, 14.476], [3.62, 3.215, 17.967], [3.852, 6.552, 20.147], [8.726, 7.866, 13.868], [5.524, 6.79, 21.902], [0.365, 1.261, 20.184], [5.617, 0.215, 19.618], [5.596, 2.17, 18.125], [10.2, 6.897, 17.192], [6.103, 8.512, 14.737], [1.115, 2.704, 17.746], [3.596, 9.265, 20.087], [5.593, 0.49, 15.328], [5.352, 5.963, 14.474]]}, "structure_after_r2SCAN": {"cell_angstrom": [10.5, 10.5, 31.0], "elements": "O O O O O O Si Si Si O O O Si O Si Si Si Si O O O O O Si O O O Si O O Si O O O Si O O O Si O O Si O O O O O Si Si O Si O O O O O Si O O Si O Si O Si Si Si O O Si O O O O Hf Hf O Hf Hf O O Hf O O O Hf O O O O O O O Hf O Hf O O O O O Hf Hf O O O Hf Hf Hf O Hf O Hf O O O Hf O Hf O O O O O Hf O O O O O Hf O O Hf O Hf O O O Hf O O Hf Hf O Nb O O Nb O O La O O O O O Nb O Nb O O La O O La Nb Nb La O O O O La O O La O O O O", "tags": "110011000000110100011000011101011011011011000001000010111000010101010111122221121222212121222121212221222112111121121212212111122212111111112212111111111111111111111111111111111111", "positions_angstrom": [[10.454, 9.822, 12.255], [2.99, 5.528, 10.578], [2.245, 6.961, 5.923], [9.739, 0.756, 5.136], [-0.082, 1.405, 10.559], [6.147, 10.22, 10.557], [4.377, 3.445, 6.704], [8.325, 4.834, 6.485], [2.793, 5.748, 6.852], [3.972, 4.904, 6.072], [1.731, 2.239, 8.775], [9.006, 8.667, 5.464], [3.6, 4.88, 14.6], [7.67, 10.287, 12.809], [6.05, 4.673, 8.713], [7.456, 0.297, 11.292], [5.438, 9.182, 6.541], [8.047, 7.608, 6.261], [8.058, 1.578, 6.907], [2.293, 2.011, 11.299], [3.943, 7.92, 10.436], [2.16, 9.079, 7.674], [0.265, 2.458, 6.713], [9.608, 6.411, 8.496], [4.755, 3.789, 8.265], [6.97, 3.984, 9.856], [2.341, 7.327, 12.429], [10.185, 10.326, 10.765], [3.973, 8.956, 5.866], [8.872, 4.101, 11.726], [6.451, 1.424, 6.785], [7.436, 1.913, 11.324], [0.651, 5.465, 12.132], [10.213, 9.863, 7.344], [10.08, 4.875, 11.026], [0.546, 3.878, 10.231], [1.187, 9.284, 5.266], [5.476, 6.006, 9.439], [3.351, 0.784, 11.347], [9.506, 5.06, 7.598], [9.522, 6.035, 10.056], [2.28, 5.773, 12.007], [5.422, 9.258, 8.184], [1.712, 4.614, 7.323], [3.032, 2.526, 6.591], [6.487, 8.022, 6.134], [5.645, 2.652, 6.073], [3.948, 6.507, 9.652], [9.346, 2.083, 6.047], [3.34, 6.514, 8.164], [2.411, 8.58, 6.138], [6.914, 4.845, 7.332], [1.632, 4.605, 18.127], [8.411, 7.38, 7.87], [0.637, 9.484, 9.785], [8.634, 10.153, 10.38], [1.135, 2.385, 10.238], [0.404, 7.352, 8.267], [8.251, 6.157, 5.548], [1.647, 2.975, 7.346], [6.047, 0.08, 5.981], [3.488, 8.405, 11.946], [5.942, 1.275, 8.318], [7.364, 3.527, 11.37], [10.173, 9.781, 5.723], [5.337, 0.047, 9.202], [8.738, 3.546, 5.563], [3.949, 0.601, 9.847], [0.667, 8.96, 8.288], [6.443, 4.086, 12.558], [4.658, 8.405, 13.015], [2.603, 5.605, 15.608], [-0.37, 6.005, 19.576], [1.616, 3.546, 23.959], [8.613, 3.54, 23.965], [-0.136, -0.595, 23.667], [-0.131, 6.13, 25.06], [6.82, 7.253, 21.332], [6.752, 3.25, 19.792], [6.867, 4.656, 23.68], [8.638, -0.684, 20.059], [6.867, -0.594, 23.674], [5.118, 4.986, 25.491], [-0.152, 2.127, 23.476], [3.365, 0.877, 25.06], [6.821, 5.724, 19.831], [1.614, -0.263, 25.477], [5.134, 3.303, 21.748], [5.113, 2.174, 25.444], [1.504, 6.036, 21.571], [1.624, 7.43, 25.423], [3.383, 7.379, 23.472], [-0.14, 0.878, 25.059], [8.552, 3.264, 21.746], [3.374, 6.132, 25.06], [7.952, 5.312, 14.612], [8.62, 7.427, 25.437], [6.623, 3.677, 16.37], [1.62, 4.99, 25.483], [1.608, 2.177, 25.426], [5.12, 8.792, 23.956], [-0.219, 7.118, 21.451], [8.616, -0.268, 25.485], [3.369, -0.594, 23.665], [5.124, 7.428, 25.435], [6.856, 1.824, 21.313], [3.407, 7.302, 21.376], [5.119, 3.541, 23.968], [8.714, 3.774, 18.135], [3.418, 1.822, 21.331], [-0.073, 3.423, 20.0], [1.638, -0.657, 20.184], [5.111, -0.268, 25.483], [8.631, 8.556, 21.802], [1.642, 3.241, 21.846], [6.863, 0.878, 25.067], [7.016, 8.562, 19.811], [8.615, 8.791, 23.958], [5.104, 8.454, 21.814], [8.622, 4.984, 25.489], [3.373, 2.128, 23.479], [1.281, 8.276, 17.658], [3.371, 4.654, 23.675], [-0.123, 1.873, 21.348], [1.652, 0.732, 21.649], [4.869, 8.163, 17.066], [5.14, 0.778, 21.183], [8.607, 2.175, 25.443], [6.861, 2.125, 23.482], [1.618, 8.796, 23.952], [8.598, 5.995, 21.616], [-0.134, 4.653, 23.674], [1.663, 4.545, 20.256], [1.674, 8.575, 21.837], [7.58, 0.635, 14.854], [8.621, 0.728, 21.586], [3.058, 1.009, 15.542], [2.998, 0.694, 19.437], [8.54, 4.551, 20.148], [0.084, 8.491, 14.992], [-0.137, 7.377, 23.474], [6.872, 6.132, 25.066], [7.061, 2.368, 17.828], [6.873, 7.376, 23.477], [4.478, 1.388, 14.482], [3.346, 3.296, 19.945], [4.79, 4.598, 18.259], [-0.024, 3.893, 17.337], [-0.07, 3.89, 15.548], [2.971, 4.818, 13.11], [-0.021, 0.103, 16.541], [7.311, 0.78, 19.417], [8.143, 1.163, 16.731], [-0.061, 8.485, 19.964], [7.879, 9.1, 15.048], [4.297, 1.223, 12.614], [5.121, 4.64, 20.093], [9.573, 0.553, 14.575], [9.395, 9.052, 13.667], [6.415, 2.212, 14.326], [4.088, 3.364, 15.01], [3.301, 6.721, 17.647], [9.075, 8.981, 17.902], [2.761, 9.85, 11.792], [10.305, 6.031, 14.554], [-0.308, 7.508, 18.131], [6.505, 4.254, 14.578], [3.246, 2.599, 17.574], [3.356, 5.824, 19.907], [9.058, 7.375, 13.055], [5.104, 5.992, 21.53], [-0.072, 0.491, 19.732], [5.148, -0.6, 18.965], [5.238, 1.485, 17.684], [9.997, 6.076, 16.938], [5.812, 8.085, 14.913], [0.784, 2.182, 17.411], [3.199, 8.479, 19.709], [5.563, -0.034, 15.052], [5.078, 5.652, 14.652]]}, "run_times": ["melt and quench of 2 cells with the learned potential PET-MAD, 64 runs (180 atoms): 2,250 to 5,180 s each on 4 vCPUs (AMD EPYC, Intel Xeon).", "r²SCAN relaxation, 128 runs (180 atoms): 137 to 967 s each on 16 vCPUs (AMD EPYC, Intel Xeon).", "HSE06 single point, 4 runs (180 atoms): 591 to 1,078 s each on 16 vCPUs (AMD EPYC, Intel Xeon)."]}